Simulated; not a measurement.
{"formula": "Bi2WO6", "space_group": "Aea2", "property": "point defect", "of": {"defect": "Bi vacancy"}, "method": {"name": "HSE06 supercell at one k-point, with the atoms held where r²SCAN left them after a search in PBEsol, and corrected for its size", "program": "VASP 6.6.1, with our DFT code for the band gap and the permittivities, and pydefect 0.10.1 for the correction", "known_error": "This sort of defect wasn't checked systematically, but donors' levels deeper than 0.1 eV were 0.3 eV from measured ones on average, and anion vacancies' 0.5 eV."}, "notes": ["Each charge's spin was chosen at a k-point that splits degenerate levels, and in PBEsol unless another came close there, so a higher one may be the true one. Only the nearest neighbours are listed, so longer bonds may be left out.", "In such a compound of Bi and W, HSE06's gap may be too wide as well as too narrow, and the levels' depths err with it."], "caution": "Some of these results are doubtful; see the notes after them.", "values": {"host_band_gap_eV": 3.3, "stable_charges": [3, 2, 1, -3], "transition_levels": [{"charges": "+3/+2", "above_valence_band_eV": 0.14, "below_conduction_band_eV": 3.16}, {"charges": "+2/+1", "above_valence_band_eV": 1.12, "below_conduction_band_eV": 2.19}, {"charges": "+1/-3", "above_valence_band_eV": 1.24, "below_conduction_band_eV": 2.06}]}, "structure": {"cell": {"a": 5.497, "b": 16.555, "c": 5.518}, "sites": [["Bi", "8b", 0.0246, 0.1733, 0], ["W", "4a", 0, 0, 0.4634], ["O", "8b", 0.0776, 0.1071, 0.3889], ["O", "8b", 0.2342, 0.2495, 0.7132], ["O", "8b", 0.2433, 0.4794, 0.1707]], "relaxed_in": "r²SCAN", "starting_structure": "a calculated one from the Materials Project"}, "ground_state": {"method": "r²SCAN", "program": "our DFT code", "energy_above_hull_meV_per_atom": 0, "magnetic_order": "none"}, "notes_on_the_results": {"notes": ["By its imaginary polar vibration the perfect crystal would distort at 0 K, and these numbers are for the undistorted form.", "Charges from +3 to −3 were calculated, in a supercell of 72 atoms whose images lie 10.3 Å apart. There, at one mean-value k-point, away from Γ, VASP relaxed 49 defect structures with PBEsol, and then, with r²SCAN, the best at each charge that the defect held. A relaxation stops, often at its first step in the second functional, once it is predicted to gain under 4 meV more in the first or 8 meV in the second, and that gain is counted. One that runs out of steps may have up to 50 meV left. The size correction (after Kumagai and Oba) uses a static permittivity taken as 31 to 48 by axis. In our DFT code's perturbation theory with r²SCAN a polar vibration is imaginary, at 32i cm⁻¹, so the crystal has no static permittivity of its own, and that vibration is taken as real and very soft.", "VASP then ran HSE06 on eight of the defect's structures and on the perfect cell, with the atoms held. Those are the states that were stable in r²SCAN or might become so, and the hybrid hasn't tested any other charge. The valence-band top is the perfect cell's highest level, moved by r²SCAN's step from its k-point to the true top, and the gap of 3.3 eV is HSE06's by our DFT code. These values leave out spin–orbit coupling, which hardly changes the ground state's gap.", "A hybrid can put a charge's structures and spins in another order than r²SCAN does, and tends to favour bonds between anions. So any other one that r²SCAN had relaxed was to be repeated too, if by r²SCAN's differences of energy it would come within 0.2 eV of being stable in HSE06, or within 0.8 eV where it has more such bonds than r²SCAN's choice. That added one run, at a charge of +1, but that changes none of the stable states.", "As the Fermi level rises through the gap, the defect's charge goes from +3 to +2, then +1, then −3. (+3/+2) lies 0.14 eV above the valence-band top and 3.16 eV below the conduction-band bottom. (+2/+1) lies 1.12 eV above the valence-band top and 2.19 eV below the conduction-band bottom. (+1/−3) lies 1.24 eV above the valence-band top and 2.06 eV below the conduction-band bottom. It takes more than one electron at once (negative U), and there the charge 0 lies 0.21 eV higher, −1 lies 0.87 eV higher and −2 lies 0.61 eV higher.", "Counting from the valence-band top, the study from r²SCAN's energies, in the same gap, has (+3/+2) at 0.04 eV; (+2/+1) at 1.13 eV; (+1/−3) unsettled at 1.17 eV. Not all of that study's levels are settled.", "At a charge of −3, its 6 nearest O (at first 2.18 to 2.59 Å away) move about 0.2 Å outwards. At a charge of +1, with two unpaired electrons and 96% of the atoms' spin on two O, one O atom nearby moves 1.2 Å towards the site, and then has 1 O at 1.22 Å, while one other O atom moves 1.0 Å towards the site. At a charge of +2, with one unpaired electron and 74% of the atoms' spin on two O, one O atom nearby moves 2.4 Å, into the empty site, and then has 2 O at 1.34 to 1.37 Å. At a charge of +3, one O atom nearby moves 2.0 Å, into the empty site, and then has 2 O at 1.43 to 1.52 Å, while one other O atom moves 1.4 Å, and 4 atoms have between them formed 3 O–O bonds of 1.43 to 1.52 Å.", "At a charge of 0, HSE06 leaves a force of 1.7 eV/Å, net of any in the perfect cell, on an atom of a localised state that misses being stable by 0.21 eV, so that state might gain up to some tenths of an eV by relaxing.", "At a charge of −1 or above, the vacancy's holes can bond the anions around it in many ways. So further starting structures brought those anions together, or moved one towards the empty site. The most promising new structures, if any, were also relaxed in r²SCAN, and count where it finds them clearly lower. A still lower one isn't ruled out. That near the valence-band top, and at so high a charge, (+3/+2) may not lie in the gap at all, given the error of the correction for the cell's size.", "The remaining notes are on the crystal's structure and ground state.", "Without spin–orbit coupling, a wide gap in r²SCAN of an oxide of Bi is typically within about 10% of the measured edge of absorption."]}, "run_times": {"this_property": ["Our DFT code, r²SCAN single point (18 atoms, 36 k-points): 21 s on 4 vCPUs (Intel Xeon).", "Our DFT code, HSE06 single point (18 atoms, 36 k-points): 1.8 min on 16 vCPUs (Intel Xeon).", "Our DFT code, r²SCAN single point with band energies (18 atoms, 100 k-points, bands at 4 k-points): 48 s on 4 vCPUs (Intel Xeon).", "Our DFT code, r²SCAN DFPT Γ-point phonons, permittivity and Born charges with their ground state (18 atoms, 75 k-points, further k-points of its own for the field's response): 3.6 min on 4 vCPUs (Intel Xeon Platinum 8488C).", "Our DFT code, r²SCAN DFPT Γ-point phonons with their ground state (18 atoms, 240 k-points): 2.1 min on 16 vCPUs (AMD EPYC).", "pydefect, finite-size charge corrections, 72 runs: 2 to 6 s each on 4 vCPUs (AMD EPYC), summing to 2.9 min.", "Its runs, timed or not, include those on the perfect crystal, and the semilocal search for the defect's structures."]}}